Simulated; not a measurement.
{"formula": "GdMgB5O10", "space_group": "P2_1/c", "property": "orbital make-up of the electronic states", "method": {"name": "r²SCAN, with Löwdin's projections of the states", "program": "our DFT code", "known_error": "In our tests on 61 crystals, our DFT code and VASP agreed within 0.05 eV on a centre and 1 point on a share nine times in ten, but another choice of orbitals often changes a share by 10 to 60% of itself, and typically moves a centre by 0.1 eV, or by 0.3 for an early metal's d and 0.7 for a metal's p."}, "notes": ["Our DFT code projects the states on free atoms' orbitals, made orthogonal by Löwdin's method, and our own script averages over energy, so counts and shares are approximate.", "A shell's centre is the mean energy of the middle 80% of its filled states, over all its element's atoms, and its marks are the means around their 10% and 90% points. Its count includes its share of the bonds, so a formally empty shell has one too.", "What a shell has below the lowest energy that is counted, as in the 2s bands of N, O and F, is left out, so its count can be short.", "r²SCAN puts Gd's filled 4f states about 3 eV too high, and its empty ones too low.", "Energies are from the valence-band top, and states are counted down to −12 eV. A shell may have gaps between its marks, so its centre is a mean and needn't be a level. Weight in a distant band can pull a mark far out, and the centre too.", "The shares of the highest filled and the lowest empty state are means over any states that are degenerate with them. Those within 0.3 eV can differ, since a flatter band nearby can outweigh that state.", "The rest of the states lies in shells that aren't named, such as most elements' outer s, or in no orbital, as between the atoms. Most metals' empty p shells aren't projected on, so their neighbours' counts and shares take in part of that weight.", "The d shell of Gd is wide enough to take in part of the neighbours' states, so its weight in the filled states can be too high.", "These states are calculated without spin–orbit coupling, which would split Gd 4f.", "The remaining notes are on the crystal's structure and ground state.", "The gap in r²SCAN is typically 20 to 30% too narrow, by our tests.", "r²SCAN can choose the wrong magnetic order, or give one to a crystal that really has none."], "caution": "The crystal's structure or ground state is in some doubt; see the notes after the results.", "values": {"filled_shells": {"Gd 5d": {"electrons_per_atom": 1.1, "centre_eV": -2.83, "lower_mark_eV": -5.9, "upper_mark_eV": -0.9}, "Gd 4f": {"electrons_per_atom": 7.1, "centre_eV": -2.38, "lower_mark_eV": -2.7, "upper_mark_eV": -1.9}, "B 2p": {"electrons_per_atom": 1.1, "centre_eV": -5.12, "lower_mark_eV": -7.3, "upper_mark_eV": -2.3}, "O 2p": {"electrons_per_atom": 4.9, "centre_eV": -2.93, "lower_mark_eV": -7.0, "upper_mark_eV": -0.5}}, "shares_within_0.3_eV_of_the_valence_band_top_percent": {"O 2p": 96, "Gd 5d": 1, "Gd 4f": 1, "B 2p": 1, "the rest": 2}, "shares_within_0.3_eV_of_the_conduction_band_bottom_percent": {"Gd 4f": 98, "O 2p": 1, "the rest": 1}, "shares_of_the_highest_filled_state_percent": {"O 2p": 96, "Gd 5d": 1, "Gd 4f": 1, "B 2p": 1, "the rest": 1}, "shares_of_the_lowest_empty_state_percent": {"Gd 4f": 99, "the rest": 1}}, "structure": {"cell": {"a": 8.622, "b": 7.583, "c": 12.383, "beta": 130.95}, "sites": [["Gd", "4e", 0.0514, 0.1885, 0.2373], ["Mg", "4e", 0.4775, 0.5899, 0.8738], ["B", "4e", 0.0912, 0.672, 0.6074], ["B", "4e", 0.1542, 0.5973, 0.9996], ["B", "4e", 0.2745, 0.0312, 0.053], ["B", "4e", 0.3471, 0.5788, 0.2624], ["B", "4e", 0.4799, 0.1886, 0.9129], ["O", "4e", 0.026, 0.7258, 0.9837], ["O", "4e", 0.0881, 0.1045, 0.9149], ["O", "4e", 0.1169, 0.5443, 0.8808], ["O", "4e", 0.2034, 0.7146, 0.2357], ["O", "4e", 0.2346, 0.5269, 0.6473], ["O", "4e", 0.3163, 0.5352, 0.1322], ["O", "4e", 0.3166, 0.0859, 0.8076], ["O", "4e", 0.3238, 0.6283, 0.5085], ["O", "4e", 0.4264, 0.1497, 0.4277], ["O", "4e", 0.4471, 0.1517, 0.1297]], "relaxed_in": "r²SCAN", "starting_structure": "a calculated one from the Materials Project"}, "ground_state": {"method": "r²SCAN", "program": "our DFT code", "energy_above_hull_meV_per_atom": 0, "magnetic_order": "antiferromagnetic", "kind_of_order_is_decided_in_this_method": false}, "notes_on_the_results": {"notes": ["The remaining notes are on the crystal's structure and ground state.", "The magnetic order is undecided, since the lowest states are too close to rank with confidence."]}, "run_times": {"this_property": ["Our DFT code, r²SCAN single point with density of states (68 atoms, 36 k-points, 336-point k-mesh for the density of states, spin-polarised): 13 min on 16 vCPUs (AMD EPYC)."]}}